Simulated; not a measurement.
{"formula": "Pb4Zr3TiO12", "space_group": "I4mm", "property": "spontaneous polarisation and its reversal", "method": {"name": "r²SCAN, by the Berry phase along a path from a relaxed non-polar structure, at 0 K", "program": "The DFT code, with our own scripts for that structure, the path, the branch and the barrier", "known_error": "In our tests on 22 ferroelectric phases, the polarisation at 0 K was typically 28% from the one measured at finite temperature and usually too high, by half or more in all five with barriers under 5 meV per atom. At worst it was 6.6 times the measured one in SrBi₂Ta₂O₉ and 3.5 times in Sn₂P₂S₆, or 1.9 and 2.3 times other published values, which we took up only after seeing those misses. No measurement tests the barrier or the field."}, "notes": ["The polarisation is the change from the reference, a non-polar structure halfway to the reversed crystal, on the one branch that the Berry phase follows over 7 points of a path from there to the crystal, which are interpolated and not relaxed. It is the charge that this route carries, and one that moves other atoms, or turns whole molecules, can give another size or the opposite sign.", "The reference was relaxed with its symmetry held, and is given with its own axes, origin and order of sites.", "The shifts of the crystal's sites run from the reference to the crystal, and are measured from the mean of the O atoms.", "The reference is the top of the path. Another route could be easier.", "The ideal field comes from the path's steepest slope of the energy against the polarisation, with the whole crystal turning over at once. Real crystals switch at far lower fields, by moving the walls between domains, if they don't break down first.", "Where a cation has a lone pair, as Pb, Bi and Sn can, r²SCAN can greatly overstate the polar distortion, as it did in PbTiO₃ and Sn₂P₂S₆.", "The values leave out spin–orbit coupling.", "The remaining notes are on the crystal's structure and ground state.", "The gap in r²SCAN is typically 20 to 30% too narrow, by our tests.", "With spin–orbit coupling a gap in r²SCAN is usually too narrow, so it needn't be nearer the real one than the gap without."], "caution": "Some of these results are doubtful; see the notes after them.", "values": {"spontaneous_polarisation_μC_per_cm2": 81.1, "switching_barrier_upper_bound_meV_per_atom": 44.5, "polar_well_depth_upper_bound_meV_per_atom": 44.5, "ideal_switching_field_upper_bound_MV_per_cm": 9.6, "its_components_along_the_axes_μC_per_cm2": {"c": -81.1}, "quanta_between_branches_μC_per_cm2": {"c": 48.3}, "shifts_along_the_polarisation_Å": {"Pb": 0.59, "Zr1": 0.25, "Zr2": 0.3, "Ti": 0.39, "O1": 0.01, "O2": 0.06, "O3": 0.13, "O4": -0.01, "O5": -0.07}, "reference_band_gap_eV": 2.81, "reference_energy_above_the_crystal_meV_per_atom": 44.5, "reference_structure": {"space_group": "Im-3m", "cell": {"a": 8.208}, "sites": [["Pb", "8c", 0.25, 0.25, 0.25], ["Zr", "6b", 0, 0.5, 0.5], ["Ti", "2a", 0, 0, 0], ["O", "12d", 0.25, 0, 0.5], ["O", "12e", 0.2417, 0, 0]]}}, "structure": {"cell": {"a": 8.148, "c": 8.56}, "sites": [["Pb", "8c", 0.2385, 0.2385, 0], ["Zr", "2a", 0, 0, 0.2901], ["Zr", "4b", 0, 0.5, 0.2836], ["Ti", "2a", 0, 0, 0.774], ["O", "2a", 0, 0, 0.0598], ["O", "2a", 0, 0, 0.57], ["O", "4b", 0, 0.5, 0.0535], ["O", "8d", 0.2405, 0, 0.8204], ["O", "8d", 0.2511, 0, 0.3276]], "relaxed_in": "r²SCAN", "starting_structure": "an ordered model of a disordered alloy, made by putting other elements into a structure from the Materials Project or the Crystallography Open Database and relaxing it with the learned potential PET-OMat"}, "ground_state": {"method": "r²SCAN", "program": "dft", "energy_above_hull_meV_per_atom": 40, "magnetic_order": "none"}, "notes_on_the_results": {"notes": ["The path has a gap at every point that was calculated.", "The search went on to far references, which take a large shear, or a shift of over 1.2 Å for some atom or 0.56 Å as a root mean square, but any that DFT was given couldn't be relaxed, or changed too far as it relaxed.", "The remaining notes are on the crystal's structure and ground state.", "Another structure of this formula, one from the Materials Project in space group Pm, lies 9 meV per atom below the crystal."]}, "run_times": {"this_property": ["r²SCAN relaxation, 2 runs (20 atoms, 32 k-points): 14 s (4 steps) and 15 s (5 steps) on 4 vCPUs (AMD EPYC).", "r²SCAN relaxation, 5 runs (20 atoms): from 11 s (32 k-points, 6 steps) to 31 s (32 k-points, 25 steps) on 16 vCPUs (AMD EPYC), summing to 1.7 min.", "r²SCAN single point (20 atoms, 6×6×6 k-mesh): 13 s on 4 vCPUs (AMD EPYC).", "r²SCAN single point (20 atoms, 288 k-points): 19 s on 16 vCPUs (AMD EPYC).", "r²SCAN single point with band energies, 2 runs (20 atoms, 32 k-points): 8 s (bands at 2 k-points) and 11 s (bands at 19 k-points) on 4 vCPUs (AMD EPYC).", "r²SCAN single point with Berry-phase polarisation, 7 runs (20 atoms, 4×4×4 k-mesh): 31 to 47 s each on 4 vCPUs (AMD EPYC), summing to 5.0 min.", "The learned potential PET-OMat, screening of polarisation-switching paths (20 atoms, 2 paths): 32 s on 4 vCPUs (Intel Xeon).", "Together these used 58 vCPU-minutes."]}}